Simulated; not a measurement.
{"formula": "Mg3Au2Sn", "space_group": "P4/mmm", "property": "surface energy and work function", "of": {"face": "(1 0 0)", "termination": "half a plane of Au2Sn, with 3 Mg at 1.63 Å beneath it as cut"}, "method": {"name": "r²SCAN on a slab", "program": "dft", "known_error": "In our r²SCAN tests, work functions were 0.2 eV too low on average and up to 0.7 (37 faces of 16 crystals), and five elements' mean surface energies within 21% of measurement; compounds' are untested."}, "notes": ["The surface stress is rough: in our test on one face of a metal, it went from 0.8 to 1.9 N/m with the mesh and the thickness.", "The cut leaves half of one plane on each side, and a face that ends in a whole plane can have very different values.", "The cut breaks 22.2 Mg–Au (2.82 to 2.83 Å), 11.1 Mg–Sn (3.22 Å), 8.3 Au–Au (3.26 to 3.28 Å), 8.3 Mg–Mg (3.26 Å) and 2.8 Sn–Sn (3.26 Å) bonds per nm², for the two new faces together.", "The slab is bare and stoichiometric. A learned potential (PET-OMat) chose its cut and starting positions, from which r²SCAN relaxed it. A reconstruction may have been missed, and no other thickness was tried.", "The values leave out spin–orbit coupling."], "structure": {"cell": {"a": 3.258, "c": 11.04}, "sites": [["Mg", "1a", 0, 0, 0], ["Mg", "2g", 0, 0, 0.2961], ["Au", "2h", 0.5, 0.5, 0.1483], ["Sn", "1d", 0.5, 0.5, 0.5]], "relaxed_in": "r²SCAN", "starting_structure": "a calculated one, made by putting other elements into a structure from the Materials Project or the Crystallography Open Database and relaxing it with the learned potential PET-OMat", "slab": {"atoms": 60, "thickness_A": 16.3, "surface_cell": {"a": 3.26, "b": 22.08, "gamma": 90.0}}}, "values": {"surface_energy_J_per_m2": 0.92, "work_function_eV": 4.29, "tensile_surface_stress_averaged_over_directions_N_per_m": 0.9, "outer_atoms_move_out_from_slab_middle_A": {"Sn": -0.34, "Au": -0.13}}, "ground_state": {"method": "r²SCAN", "program": "dft", "energy_above_hull_meV_per_atom": 56, "magnetic_order": "none"}, "notes_on_the_results": {"notes": ["Another cut of this face gives 0.99 J/m², as the mean of its two sides.", "Another cut of this face gives 0.91 J/m², as the mean of its two sides."]}, "run_times": {"this_property": ["The learned potential PET-OMat, first guess at the structure, which DFT may not use (6 atoms): 10 s on 4 vCPUs (AMD EPYC).", "The learned potential PET-OMat, screening and relaxations of candidate slabs, 3 runs (at most 112 atoms): from 45 s (1 face) to 2.3 min (14 faces) on 16 vCPUs, summing to 4.0 min.", "r²SCAN relaxation in a fixed cell (6 atoms, 144 k-points, cell with vacuum, 5 steps): 33 s on 4 vCPUs (Intel Xeon).", "r²SCAN relaxation in a fixed cell, 5 runs (cell with vacuum): from 10 s (12 atoms, 72 k-points, 3 steps) to 3.2 min (60 atoms, 24 k-points, 6 steps) on 16 vCPUs, summing to 6.2 min.", "r²SCAN single point, 4 runs (6 atoms): from 27 s (1,734 k-points) to 67 s (1,785 k-points) on 4 vCPUs (Intel Xeon), summing to 2.7 min.", "r²SCAN single point, 7 runs: from 10 s (12 atoms, 918 k-points) to 91 s (30 atoms, 85 k-points, cell with vacuum) on 16 vCPUs, summing to 5.6 min.", "Together these used 4.4 vCPU-hours.", "These runs were for 6 cuts of its faces together."]}}